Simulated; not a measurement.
{"formula": "V3O5", "space_group": "P2/c", "property": "surface energy and band edges", "of": {"face": "(1 0 0)", "terminations": ["VO, with O at 0.76 Å, V at 1.25 Å and O at 1.73 Å beneath it as cut", "O, with V at 0.48 Å, O at 0.97 Å and O at 2.04 Å beneath it as cut"]}, "method": {"name": "r²SCAN+U (U = 1 eV on V) on a slab", "program": "dft"}, "notes": ["The cut breaks 28.3 V–O (1.96 to 2.19 Å) bonds per nm², for the two new faces together.", "The slab's two sides differ, so its energy and stress are their means, and any pair of numbers is in the order of the terminations.", "In the slab, the orbitals that have a U started from the crystal's own filling. The free atoms were slightly shaken. The outer ions' other fillings weren't searched, and one may lie lower.", "The slab is bare and stoichiometric. A learned potential (PET-OMat) chose its cut and starting positions, from which r²SCAN+U relaxed it, with its middle held.", "The remaining notes are on the crystal's structure and ground state.", "In our tests on oxides, the gap in r²SCAN with a U missed measured ones by 0.5 eV on average, and was about as often too wide as too narrow.", "r²SCAN+U can choose the wrong magnetic order, or give one to a crystal that really has none."], "caution": "Some of these results are doubtful; see the notes after them.", "values": {"mean_surface_energy_J_per_m2": null, "ionisation_energy_eV": null, "electron_affinity_eV": null}, "structure": {"cell": {"a": 9.862, "b": 5.083, "c": 6.96, "beta": 109.14}, "sites": [["V", "2a", 0, 0, 0], ["V", "2b", 0.5, 0.5, 0], ["V", "4g", 0.1301, 0.495, 0.4082], ["V", "4g", 0.3662, 0.0032, 0.0916], ["O", "2e", 0, 0.1853, 0.25], ["O", "2f", 0.5, 0.2951, 0.25], ["O", "4g", 0.0781, 0.3413, 0.6357], ["O", "4g", 0.1992, 0.15, 0.0345], ["O", "4g", 0.3142, 0.3404, 0.4777], ["O", "4g", 0.4181, 0.1509, 0.863]], "relaxed_in": "r²SCAN+U (U = 1 eV on V)", "starting_structure": "a measured one from the Crystallography Open Database", "slab": {"atoms": 64, "thickness_A": 18.6, "surface_cell": {"a": 5.08, "b": 6.96, "gamma": 90.0}}}, "ground_state": {"method": "r²SCAN+U", "program": "dft", "energy_above_hull_meV_per_atom": 0, "magnetic_order": "ferromagnetic"}, "notes_on_the_results": {"notes": ["The slab, or the cell that it's set against, may not have kept the crystal's state of spins and orbitals, since the slab has under a quarter of that cell's gap. So its figures are unreliable, and none is given as a value."], "on_the_method": {"known_error": "None applies, since it gives no value."}}, "run_times": {"this_property": ["The learned potential PET-OMat, first guess at the structure, which DFT may not use (32 atoms): 11 s on 4 vCPUs (AMD EPYC).", "The learned potential PET-OMat, screening and relaxations of candidate slabs, 4 runs: from 83 s (at most 96 atoms, 1 face) to 7.4 min (at most 96 atoms, 12 faces) on 16 vCPUs, summing to 15 min.", "r²SCAN+U single point, 19 runs (spin-polarised): from 21 s (32 atoms, 108 k-points) to 15 min (96 atoms, 30 k-points, cell with vacuum) on 16 vCPUs (AMD EPYC), summing to 86 min.", "r²SCAN+U single point, 3 runs (96 atoms, spin-polarised, cell with vacuum): from 7.2 min (66 k-points) to 19 min (88 k-points) on 32 vCPUs (AMD EPYC), summing to 38 min.", "r²SCAN+U relaxation in a fixed cell, 11 runs (spin-polarised): from 2.6 min (32 atoms, 108 k-points, 6 steps) to 8.8 min (64 atoms, 48 k-points, cell with vacuum, 5 steps) on 16 vCPUs (AMD EPYC), summing to 61 min.", "r²SCAN+U relaxation in a fixed cell, 2 runs (spin-polarised): 8.3 min (32 atoms, 660 k-points, 7 steps) and 12 min (96 atoms, 32 k-points, cell with vacuum, 9 steps) on 32 vCPUs (AMD EPYC).", "r²SCAN+U single point with band energies (96 atoms, 66 k-points, bands at 22 k-points, spin-polarised, cell with vacuum): 9.1 min on 32 vCPUs (AMD EPYC).", "r²SCAN+U single point with band energies, 3 runs (spin-polarised): from 9 s (32 atoms, 24 k-points, bands at 1 k-point) to 6.8 min (96 atoms, 18 k-points, bands at 22 k-points, cell with vacuum) on 16 vCPUs (AMD EPYC), summing to 7.3 min.", "HSE06 single point with band energies (32 atoms, 24 k-points, bands at 3 k-points, spin-polarised): 2.3 min on 16 vCPUs (AMD EPYC).", "HSE06 single point, unfinished, 2 runs (64 atoms, spin-polarised, cell with vacuum): 10 h (12 k-points) and 20 h (8 k-points) on 16 vCPUs (AMD EPYC).", "HSE06 single point, with its SCF unconverged (64 atoms, 8 k-points, spin-polarised, cell with vacuum): 14 min on 16 vCPUs (AMD EPYC).", "Together these used 566 vCPU-hours.", "These runs were for 6 cuts of its faces together."]}}